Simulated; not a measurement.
{"formula": "Sc5SbTe5", "space_group": "C2/m", "property": "electric field gradients and quadrupole couplings", "method": {"name": "r²SCAN+rVV10", "program": "dft", "known_error": "In our tests on 74 crystals, 83 quadrupole couplings of various elements lay typically 10% from the measured ones, and within 25% four times in five, though small ones can be far off."}, "notes": ["The gradients are for atoms at rest. Vzz is the tensor's principal value of largest size. A coupling is the size of eQVzz/h, for the isotope's tabulated quadrupole moment Q (Stone, IAEA, INDC(NDS)-0833, 2021). A site's number counts its element's sites in the structure's order.", "Spin–orbit coupling is left out, which can move the gradients at and beside Sb and Te. In our tests it moved some heavy elements' by next to nothing, and Bi's in Bi₂Se₃ by over half."], "caution": "Some of these results are doubtful; see the notes after them.", "structure": {"cell": {"a": 13.011, "b": 5.853, "c": 8.223, "beta": 108.33}, "sites": [["Sc", "2a", 0, 0, 0], ["Sc", "4i", 0.3366, 0, 0.1689], ["Sc", "4i", 0.3376, 0, 0.6685], ["Sb", "2b", 0, 0.5, 0], ["Te", "2d", 0, 0.5, 0.5], ["Te", "4i", 0.1654, 0, 0.3364], ["Te", "4i", 0.1667, 0, 0.8306]], "relaxed_in": "r²SCAN+rVV10", "starting_structure": "a calculated one from the Alexandria database"}, "values": {"sites": {"Sc1": {"Vzz_1e21_V_per_m2": -1.3, "asymmetry": 0.68, "isotope": "45Sc", "quadrupole_coupling_size_MHz": 6.92, "highest_NQR_line_MHz": 1.41}, "Sc2": {"Vzz_1e21_V_per_m2": 1.48, "asymmetry": 0.67, "isotope": "45Sc", "quadrupole_coupling_size_MHz": 7.89, "highest_NQR_line_MHz": 1.61}, "Sc3": {"Vzz_1e21_V_per_m2": -0.87, "asymmetry": 0.91, "isotope": "45Sc", "quadrupole_coupling_size_MHz": 4.62, "highest_NQR_line_MHz": 0.901}, "Sb": {"Vzz_1e21_V_per_m2": 3.05, "asymmetry": 0.1, "Vzz_axis": "along b (towards a neighbouring Sc)", "isotope": "121Sb", "quadrupole_coupling_size_MHz": 40.0, "highest_NQR_line_MHz": 12.0}, "Te1": {"Vzz_1e21_V_per_m2": -11.2, "asymmetry": 0.04}, "Te2": {"Vzz_1e21_V_per_m2": -3.95, "asymmetry": 0.19}, "Te3": {"Vzz_1e21_V_per_m2": -4.52, "asymmetry": 0.09}}}, "ground_state": {"method": "r²SCAN+rVV10", "program": "dft", "energy_above_hull_meV_per_atom": 25, "magnetic_order": "none"}, "notes_on_the_results": {"notes": ["By Löwdin's projections, Sb's p orbital along the axis of Vzz holds 1.37 electrons, and the two across it 1.38 each on average. These counts move charge from anions to cations, so they compare only between sites with like neighbours, and to about 0.03 electron. In our tests an imbalance of under 0.2 electron followed the gradient poorly.", "At Sc1, Sc2, Sc3, Te1, Te2 and Te3, a coarser mesh of k-points may change the gradient by up to a quarter, or by 0.04 × 10²¹ V/m² where it is small.", "Where the asymmetry is near 1, Vzz's sign and axis say little."]}, "run_times": {"this_property": ["r²SCAN+rVV10 single point with electric field gradients, 2 runs (11 atoms): 16 s (288 k-points) and 32 s (648 k-points) on 16 vCPUs (AMD EPYC).", "r²SCAN+rVV10 single point (11 atoms, 288 k-points): 22 s on 16 vCPUs (AMD EPYC).", "Together these used 19 vCPU-minutes."]}}